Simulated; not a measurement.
{"formula": "YWO4", "space_group": "Cmmm", "property": "shifts of the vibrations at Γ with pressure", "method": {"name": "harmonic modes at Γ, from force constants by displacements in r²SCAN+U, in cells with 2% less and more volume, with the shape and atoms relaxed, in the same magnetic order", "program": "The DFT code, with our own scripts for the modes and their slopes", "known_error": "We haven't tested a magnet's slopes against measurement, but in 14 insulators without moments, half of 62 measured slopes, all under 10 cm⁻¹ per GPa, were met within 0.4."}, "notes": ["A Grüneisen parameter is −d ln ν/d ln V, and a slope is that times the frequency over the bulk modulus, both at zero pressure and 0 K.", "In our tests, two codes' Grüneisen parameters differed by up to 0.15 for lines above 170 cm⁻¹, and mostly by up to 0.4 for those from 90 to 150, and none under 90 was compared. For a line near 90 cm⁻¹ that pressure softens fast, they were −5.9 and −4.4.", "Polar modes are taken at their transverse frequencies.", "Wavevectors q are in the reciprocal axes of the conventional cell.", "The values leave out spin–orbit coupling.", "The remaining notes are on the crystal's structure and ground state.", "The gap in r²SCAN+U may be too narrow, but a U on Mo or W can also open a gap in a crystal that is really a metal.", "The magnetic orders were compared without spin–orbit coupling, which is strong on W, and can change which is lowest.", "r²SCAN+U can choose the wrong magnetic order, or give one to a crystal that really has none.", "A U can give moments to a compound with one d electron that really has none, as it does the metal SrVO₃, and VO₂, whose ions really pair."], "caution": "The crystal's structure or ground state is in some doubt; see the notes after the results.", "values": {"highest_mode_slope_cm-1_per_GPa": 5.1, "highest_mode_gruneisen_parameter": 1.17, "least_gruneisen_parameter_of_modes_from_50_cm-1": -9.7, "modes": [{"frequency_cm-1": 60, "symmetry": "B1u", "allowed_in": "infrared", "gruneisen_parameter": 6.4, "slope_cm-1_per_GPa": 2.0, "kinetic_energy_and_motion": "W 43%, Y 42%"}, {"frequency_cm-1": 105, "symmetry": "B1g", "allowed_in": "Raman", "gruneisen_parameter": -9.7, "slope_cm-1_per_GPa": -5.4, "kinetic_energy_and_motion": "O 100%"}, {"frequency_cm-1": 181, "symmetry": "B3u", "allowed_in": "infrared", "gruneisen_parameter": 0.75, "slope_cm-1_per_GPa": 0.7, "kinetic_energy_and_motion": "Y 54%, O 43%"}, {"frequency_cm-1": 190, "symmetry": "B2u", "allowed_in": "infrared", "gruneisen_parameter": -0.03, "slope_cm-1_per_GPa": 0.0, "kinetic_energy_and_motion": "O 52%, Y 47%"}, {"frequency_cm-1": 231, "symmetry": "B2u", "allowed_in": "infrared", "gruneisen_parameter": 0.3, "slope_cm-1_per_GPa": 0.4, "kinetic_energy_and_motion": "O 38%, W 36%, Y 26%"}, {"frequency_cm-1": 271, "symmetry": "B1u", "allowed_in": "infrared", "gruneisen_parameter": 3.05, "slope_cm-1_per_GPa": 4.4, "kinetic_energy_and_motion": "O 72%, Y 27%; stretches W–O"}, {"frequency_cm-1": 324, "symmetry": "B3u", "allowed_in": "infrared", "gruneisen_parameter": 0.1, "slope_cm-1_per_GPa": 0.2, "kinetic_energy_and_motion": "O 44%, W 37%, Y 19%"}, {"frequency_cm-1": 381, "symmetry": "B1g", "allowed_in": "Raman", "gruneisen_parameter": -0.14, "slope_cm-1_per_GPa": -0.3, "kinetic_energy_and_motion": "O 100%"}, {"frequency_cm-1": 455, "symmetry": "B2g", "allowed_in": "Raman", "gruneisen_parameter": 1.44, "slope_cm-1_per_GPa": 3.5, "kinetic_energy_and_motion": "O 100%"}, {"frequency_cm-1": 457, "symmetry": "B1u", "allowed_in": "infrared", "gruneisen_parameter": 1.58, "slope_cm-1_per_GPa": 3.8, "kinetic_energy_and_motion": "O 94%"}, {"frequency_cm-1": 473, "symmetry": "B2u", "allowed_in": "infrared", "gruneisen_parameter": 2.07, "slope_cm-1_per_GPa": 5.2, "kinetic_energy_and_motion": "O 92%; stretches W–O"}, {"frequency_cm-1": 485, "symmetry": "B3g", "allowed_in": "Raman", "gruneisen_parameter": 1.62, "slope_cm-1_per_GPa": 4.1, "kinetic_energy_and_motion": "O 100%; stretches W–O"}, {"frequency_cm-1": 528, "symmetry": "B3u", "allowed_in": "infrared", "gruneisen_parameter": 1.97, "slope_cm-1_per_GPa": 5.5, "kinetic_energy_and_motion": "O 94%; stretches W–O"}, {"frequency_cm-1": 614, "symmetry": "Ag", "allowed_in": "Raman", "gruneisen_parameter": 1.87, "slope_cm-1_per_GPa": 6.1, "kinetic_energy_and_motion": "O 100%; stretches W–O"}, {"frequency_cm-1": 828, "symmetry": "Ag", "allowed_in": "Raman", "gruneisen_parameter": 1.17, "slope_cm-1_per_GPa": 5.1, "kinetic_energy_and_motion": "O 100%; stretches W–O"}], "bulk_modulus_GPa": 190, "percent_change_of_axes_for_1_percent_of_volume": {"a": 0.32, "b": 0.48, "c": 0.2}}, "structure": {"cell": {"a": 6.79, "b": 6.983, "c": 3.308}, "sites": [["Y", "2a", 0, 0, 0], ["W", "2c", 0.5, 0, 0.5], ["O", "4h", 0.2215, 0, 0.5], ["O", "4i", 0, 0.3241, 0]], "relaxed_in": "r²SCAN+U (U = 3 eV on W)", "starting_structure": "a calculated one from the Alexandria database"}, "ground_state": {"method": "r²SCAN+U", "program": "dft", "energy_above_hull_meV_per_atom": 74, "magnetic_order": "antiferromagnetic"}, "notes_on_the_results": {"notes": ["Its harmonic spectrum, by frozen waves in a larger cell than the primitive one, has a mode of 46i cm⁻¹ at q = (0, 0, 1/2), so the crystal may distort at 0 K, and all of this is for the undistorted structure.", "The remaining notes are on the crystal's structure and ground state.", "Another structure of this formula, one built by analogy in space group P2/c, lies 70 meV per atom below the crystal.", "A U works against bonds between atoms of Mo or W, and favours moments in their place. In this crystal, atoms of Mo or W have moments, and their polyhedra share edges or faces. Not all such neighbours really bond. But if these do, their moments, their couplings and the gap may be false, and a form with shorter bonds may be more stable. An oxide may also seem much more stable than it is: of 36 with such moments, the U lowered the energy above the hull in 28, and by over 100 meV per atom in 11."]}, "run_times": {"this_property": ["r²SCAN+U relaxation in a fixed cell, 6 runs (24 atoms, 140 k-points, spin-polarised): from 26 s (2 steps) to 78 s (5 steps) on 16 vCPUs, summing to 4.0 min.", "r²SCAN+U finite-difference Γ-point phonons with their ground state, 3 runs (24 atoms, 60 k-points, spin-polarised): 3.2 to 5.1 min each on 16 vCPUs (AMD EPYC), summing to 11 min.", "Together these used 4.1 vCPU-hours."]}}